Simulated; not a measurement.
{"formula": "La6NiZn5", "space_group": "Immm", "property": "orbital make-up of the electronic states", "method": {"name": "r²SCAN, with Löwdin's projections of the states", "program": "our DFT code", "known_error": "In our tests on 61 crystals, our DFT code and VASP agreed within 0.05 eV on a centre and 1 point on a share nine times in ten, but another choice of orbitals often changes a share by 10 to 60% of itself, and typically moves a centre by 0.1 eV, or by 0.3 for an early metal's d and 0.7 for a metal's p."}, "notes": ["Our DFT code projects the states on free atoms' orbitals, made orthogonal by Löwdin's method, and our own script averages over energy, so counts and shares are approximate.", "A shell's centre is the mean energy of the middle 80% of its filled states, over all its element's atoms, and its marks are the means around their 10% and 90% points. Its count includes its share of the bonds, so a formally empty shell has one too.", "In our tests against measurement (in arXiv:1505.05245 and arXiv:2007.11150), r²SCAN put the d states of Zn and Cd 1.6 to 3.2 eV too high.", "Energies are from the Fermi level, and states are counted down to −12 eV, or −17 for La 5d and Zn 3d. A shell may have gaps between its marks, so its centre is a mean and needn't be a level. Weight in a distant band can pull a mark far out, and the centre too.", "Densities of states are of both spins, and are converged to about 5%, except beside narrow peaks and in dips. Those at the Fermi level are averaged over about 0.1 eV, so beside a steep edge they take in its tail.", "The rest of the states lies in shells that aren't named, such as most elements' outer s, or in no orbital, as between the atoms. Most metals' empty p shells aren't projected on, so their neighbours' counts and shares take in part of that weight.", "The d shell of La is wide enough to take in part of the neighbours' states, so its weight in the filled states and at the Fermi level can be too high.", "The f shell of La is empty in the free atom, so its count is mixed in from other states, and its weight in the filled states and at the Fermi level depends much on the projection."], "structure": {"cell": {"a": 5.249, "b": 7.432, "c": 15.748}, "sites": [["La", "4g", 0, 0.2339, 0], ["La", "8l", 0, 0.2612, 0.3412], ["Ni", "2b", 0, 0.5, 0.5], ["Zn", "2c", 0.5, 0.5, 0], ["Zn", "4i", 0, 0, 0.1829], ["Zn", "4j", 0.5, 0, 0.3294]], "relaxed_in": "r²SCAN", "starting_structure": "a calculated one from the Alexandria database"}, "values": {"filled_shells": {"La 5d": {"electrons_per_atom": 2.6, "centre_eV": -1.71, "lower_mark_eV": -4.3, "upper_mark_eV": -0.3}, "La 4f": {"electrons_per_atom": 0.2, "centre_eV": -1.03, "lower_mark_eV": -3.4, "upper_mark_eV": -0.2}, "Ni 3d": {"electrons_per_atom": 8.8, "centre_eV": -1.83, "lower_mark_eV": -2.1, "upper_mark_eV": -1.2}, "Zn 3d": {"electrons_per_atom": 9.9, "centre_eV": -7.21, "lower_mark_eV": -7.3, "upper_mark_eV": -7.1}}, "states_at_the_fermi_level_per_eV_per_atom": 0.69, "mean_states_per_eV_per_atom_in_ranges_from_the_fermi_level": {"−1.5 to 0 eV": 0.78, "−0.3 to 0 eV": 0.73, "0 to 0.3 eV": 0.88, "0 to 1.5 eV": 1.07}, "shares_at_the_fermi_level_percent": {"La 5d": 68, "La 4f": 8, "Ni 3d": 5, "Zn 3d": 1, "the rest": 19}, "states_at_the_fermi_level_per_eV_per_atom_of_its_element": {"La 5d": 0.94, "La 4f": 0.11, "Ni 3d": 0.39, "Zn 3d": 0.013}}, "ground_state": {"method": "r²SCAN", "program": "our DFT code", "energy_above_hull_meV_per_atom": 20, "magnetic_order": "none"}, "notes_on_the_results": {"notes": ["Within 1.5 eV of the Fermi level the density of states, per eV and atom and averaged over about 0.1 eV, is highest (1.82) at +1.30 eV. Within 1.5 eV of the Fermi level it is lowest (0.42) at +0.80 eV."]}, "run_times": {"this_property": ["Our DFT code, r²SCAN single point with density of states (12 atoms, 7×7×7 k-mesh, 13×13×13 k-mesh for the density of states): 72 s on 16 vCPUs (AMD EPYC)."]}}